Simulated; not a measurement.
{"formula": "TaW3", "space_group": "Cmcm", "property": "pair of antisites", "of": {"defect": "Ta and W on each other's sites", "charge": 0}, "method": {"name": "r²SCAN supercell, relaxed in a fixed cell", "program": "dft", "known_error": "It wasn't checked against measurement; in our tests larger cells changed it by up to 0.52 eV, and may change it by more where the two atoms aren't neighbours or leave their sites."}, "notes": ["Two nearby atoms of unlike elements, from among Ta and W, were exchanged in a supercell of 64 atoms that repeats every 11.1 Å, and all atoms were relaxed in the fixed cell.", "An element's sites are numbered in the order in which the structure lists them.", "The values leave out spin–orbit coupling."], "values": {"energy_to_exchange_two_nearby_atoms_eV": 0.0}, "structure": {"cell": {"a": 6.389, "b": 9.036, "c": 4.521}, "sites": [["Ta", "4c", 0, 0.1243, 0.25], ["W", "4c", 0, 0.6257, 0.25], ["W", "8g", 0.2473, 0.3749, 0.25]], "relaxed_in": "r²SCAN", "starting_structure": "a calculated one from the Alexandria database"}, "ground_state": {"method": "r²SCAN", "program": "dft", "energy_above_hull_meV_per_atom": 8, "magnetic_order": "none"}, "notes_on_the_results": {"notes": ["The cheapest pair is Ta–W1 (3.19 Å), whose exchange takes 0.00 eV.", "The mean distance to the atoms that were nearest to each site goes from 2.77 to 2.76 Å with W on Ta's site (8 W) and from 2.76 to 2.78 Å with Ta on W1's site (8 W).", "A learned potential (PET-OMat) gave DFT its first guesses, and found no other low minimum by pushing the atoms around this pair, leaving aside any in which it goes back. Also relaxed: Ta–W2 (2.77 Å), 0.10 eV higher; Ta–W2 (2.76 Å), 0.11 eV higher."]}, "run_times": {"this_property": ["The learned potential PET-OMat, relaxations of a supercell with an antisite pair (64 atoms, 3 defect positions): 26 s on 16 vCPUs (Intel Xeon).", "r²SCAN relaxation in a fixed cell, 4 runs (64 atoms, 3×3×3 k-mesh): from 54 s to 1.9 min (both of those: 4 steps) on 16 vCPUs, summing to 5.1 min.", "r²SCAN single point, 10 runs: from 12 s (8 atoms, 1,536 k-points) to 6.6 min (64 atoms, 192 k-points) on 16 vCPUs, summing to 30 min.", "r²SCAN single point (8 atoms, 216 k-points): 9 s on 4 vCPUs (Intel Xeon).", "Together these used 9.4 vCPU-hours.", "Its runs, timed or not, include those on the perfect crystal."]}}